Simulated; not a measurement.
{"material": "amorphous SiO₂/largely crystalline HfO₂ with an oxide layer of 75% V and 25% Tc", "family": "dipole layers between amorphous silica and largely crystalline hafnia", "design": {"dopant": "Tc", "codopant": "V", "share": 75}, "added_cations_1e14_per_cm2": {"Tc": 1.81, "V": 5.44}, "method": "Learned potentials made this structure. NEP89 quenched the two films, and PET-MAD relaxed them, and then, with every mass set to 25 u, melted the middle of the stack at 5000 K, held it at 3200 K for 4.5 ps, cooled it to 1400 K in 9 ps and then to 100 K, and relaxed it. r²SCAN at 500 eV (PAW, Γ point, dipole correction) then relaxed it for up to 12 steps, towards 0.12 eV/Å. Atoms tagged 0 stayed where the potentials put them, and those tagged 2 moved as one body. The undoped stacks' and crystalline oxides' values were calculated beforehand in the DFT code, with the same PAW files. A threshold shift is the vacuum step of a blank, which is the same stack with a layer of HfO₂, less this stack's. In trials with Tc alone, no chain of bonds joined the silica to the hafnia in 8 of 11 cells. The shift of such a cell is that of two separate faces with the oxide between them, and not of a bonded gate stack.", "check_against_measurements": "This method missed its check: for six elements, differences between mean shifts were 0.32 V off, where 0.25 was allowed and predicting no change gives 0.44. That supports a large change's direction, and not its size. The other quantities are unchecked. No measured shift was compared for Tc. No measured shift was compared for V.", "limits": "There is no silicon channel, gate metal or fixed charge, and the layer was put at the interface by hand. The potentials have no explicit long-range electrostatics. PET-MAD's energies favour large dipoles more than r²SCAN's do, so it probably exaggerates differences between layers. The slab's free faces can set its gap. The melt's height is fixed by an assumed volume for each oxide, which the added thickness mostly repeats.", "note": "This is one small glass. Its step scatters from glass to glass by 0.6 to 1.2 V, depending on the layer, so only the mean of many is a prediction. A state's shares are as the DFT code divides it among the atoms, and another division would give other shares.", "zero_of_the_shifts": "The blank only adds HfO₂ to HfO₂, which should shift nothing, yet its vacuum step lies 0.26 ± 0.05 V from that of the stack with no layer, for an unknown cause. So the zero of these shifts is unsure by about that much, and those from the blank were mostly more negative than the measured ones. This layer's mean shift is negative from the blank and positive from the stack with no layer, so the calculation doesn't show which way it moves a threshold.", "left_out_of_the_mean_because": "the gap was under 0.2 eV", "r2SCAN": {"vacuum_step_hafnia_less_silica_eV": -1.664, "slab_gap_eV": 0.03, "highest_filled_state_shares": {"Si": 0.0, "O": 0.34, "Hf": 0.02, "Tc": 0.38, "V": 0.26}, "lowest_empty_state_shares": {"Si": 0.0, "O": 0.23, "Hf": 0.02, "Tc": 0.02, "V": 0.72}, "threshold_shift_V": -0.418, "largest_force_left_eV_per_angstrom": 0.822, "dopants": {"Tc": {"effective_coordination_number": 3.84, "oxygen_bond_angstrom": 1.746, "share_of_its_oxygens_on_Si": 0.0, "share_of_its_oxygens_on_Hf": 0.38}, "V": {"effective_coordination_number": 4.24, "oxygen_bond_angstrom": 1.766, "share_of_its_oxygens_on_Si": 0.04, "share_of_its_oxygens_on_Hf": 0.61}}, "Si_O_Si_bridges": 47, "oxygens_on_one_Si": 2, "O_O_bonds": 1}, "structure_from_the_learned_potentials": {"cell_angstrom": [10.5, 10.5, 31.0], "elements": "Si Si Si O O Si O Si O O O O O Si O Si O Si O O O Si O O Si O O O O O Si Si Si O Si Si O Si O O O O Si O Si O O O O O Si Si O O O Si Si O O O Si O O Si O O O O O O O O Hf O O O Hf O O O O O O O O O O O Hf Hf O O O O Hf O Hf Hf Hf Hf Hf O O O O Hf O Hf O Hf Hf O O O O Hf O O Hf O Hf Hf Hf O O Hf Hf O Hf Hf O O O O Hf O O O O O O O O O O O O Tc O O O Tc V V V O O O O O O O O O O O O O O O V V V O", "tags": "100000100111101010100010000011111100110000011010001111111110111101101000122212212212222111111221112121211212122211211122211221112212212111221221111111111111111111111111111111", "positions_angstrom": [[4.269, 4.732, 11.432], [4.351, 6.326, 8.998], [2.448, 8.462, 8.15], [2.838, 4.144, 6.31], [7.627, 9.33, 5.452], [5.653, 1.527, 7.899], [5.158, 0.768, 9.183], [7.677, 0.293, 6.146], [6.146, 0.677, 6.58], [0.308, 4.155, 12.767], [6.51, 7.135, 12.269], [3.916, 6.048, 10.524], [4.846, 9.54, 10.934], [7.079, 5.138, 6.252], [9.63, 10.453, 12.005], [1.261, 4.443, 6.559], [1.706, 3.764, 10.615], [0.442, 7.311, 6.5], [7.089, 0.548, 11.415], [1.574, 8.473, 6.766], [0.241, 3.421, 5.758], [9.214, 2.897, 6.075], [8.368, 5.087, 12.362], [8.537, 1.519, 5.416], [8.112, 7.9, 6.082], [5.745, 7.101, 8.84], [7.882, 7.853, 7.703], [10.353, 6.924, 7.951], [9.679, 3.992, 10.309], [1.302, 7.824, 15.442], [0.197, 7.422, 9.51], [8.621, 1.066, 11.396], [7.139, 5.818, 11.594], [0.661, 6.072, 10.228], [7.291, 6.694, 8.692], [4.309, 4.074, 6.988], [6.124, 9.54, 13.262], [6.976, 8.175, 13.385], [3.362, 9.729, 8.498], [4.557, 2.524, 7.3], [8.149, 4.062, 5.69], [8.451, 0.153, 7.564], [8.473, 1.536, 8.432], [9.696, 8.197, 10.563], [4.003, 10.383, 9.811], [7.405, 5.312, 7.844], [1.423, 8.458, 9.4], [3.285, 7.091, 8.064], [7.002, 2.208, 8.502], [9.685, 7.836, 5.648], [5.707, 10.448, 12.005], [9.408, 3.921, 11.924], [7.791, 6.308, 10.171], [3.076, 4.832, 12.583], [8.794, 2.449, 12.219], [9.738, 8.855, 12.045], [3.535, 1.869, 11.703], [9.087, 1.231, 9.872], [2.328, 2.343, 12.682], [4.376, 4.826, 8.423], [1.815, 3.828, 12.25], [5.882, 4.81, 11.636], [4.184, 3.166, 10.966], [0.607, 4.53, 9.729], [0.984, 4.418, 8.179], [2.952, 0.821, 10.602], [4.722, 1.121, 12.529], [9.368, 2.627, 7.672], [7.294, 9.679, 16.903], [7.318, 6.586, 5.517], [1.026, 5.926, 5.922], [5.529, 4.662, 6.062], [9.228, 1.023, 20.188], [3.825, 6.369, 23.762], [6.312, 1.122, 25.521], [3.825, 9.868, 23.764], [9.25, 4.399, 20.034], [6.354, 6.369, 23.564], [1.107, 6.365, 23.585], [7.783, 4.728, 21.446], [6.311, 4.62, 25.519], [3.512, 1.115, 25.582], [7.802, 1.073, 21.72], [8.752, 8.116, 25.585], [1.066, 4.615, 25.541], [6.312, 8.125, 25.514], [9.081, 2.862, 23.77], [2.5, 8.017, 21.547], [3.958, 1.099, 20.302], [1.422, 9.81, 21.453], [5.218, 8.136, 21.823], [4.242, 4.581, 18.447], [5.266, 2.849, 20.037], [6.354, 9.876, 23.56], [2.363, 6.366, 25.165], [7.251, 6.821, 17.195], [1.204, 6.442, 21.438], [1.308, 2.803, 21.471], [10.199, 1.113, 24.065], [9.136, 8.182, 20.285], [7.604, 9.867, 25.149], [2.709, 5.044, 21.259], [1.108, 9.867, 23.584], [5.262, 9.986, 19.99], [4.998, 7.916, 18.226], [2.363, 2.864, 25.164], [10.494, 9.778, 20.052], [10.196, 4.613, 24.067], [0.076, 4.551, 21.844], [7.604, 6.366, 25.152], [2.363, 9.866, 25.165], [9.081, 9.864, 23.768], [7.343, 6.98, 19.689], [2.787, 9.926, 19.891], [6.356, 2.865, 23.562], [6.714, 2.825, 21.444], [3.801, 1.582, 18.165], [10.484, 1.16, 21.865], [7.604, 2.863, 25.151], [3.512, 8.116, 25.581], [4.943, 4.618, 24.046], [5.832, 8.327, 16.446], [4.028, 8.294, 20.049], [1.109, 2.86, 23.583], [3.827, 2.867, 23.766], [6.632, 9.877, 21.461], [6.544, 6.433, 21.512], [10.169, 6.344, 20.043], [4.942, 8.12, 24.043], [4.944, 1.118, 24.045], [5.258, 1.14, 21.929], [1.068, 8.117, 25.542], [8.75, 4.613, 25.583], [4.937, 6.193, 20.128], [10.197, 8.116, 24.067], [7.791, 8.099, 21.824], [2.493, 1.085, 21.738], [3.282, 6.393, 16.704], [1.068, 1.118, 25.542], [8.754, 1.112, 25.584], [5.224, 4.514, 21.887], [9.082, 6.365, 23.773], [3.51, 4.617, 25.58], [6.057, 2.791, 17.054], [2.411, 0.166, 14.758], [0.682, 6.178, 17.305], [6.805, 4.692, 18.845], [3.272, 9.673, 15.784], [2.404, 7.135, 19.13], [0.463, 8.356, 13.023], [4.054, 8.288, 15.069], [4.454, 3.041, 17.454], [6.104, 6.093, 18.582], [10.385, 8.082, 14.708], [8.944, 9.694, 17.177], [0.062, 2.822, 19.88], [9.344, 8.09, 18.015], [3.642, 3.293, 16.014], [4.759, 10.343, 16.382], [8.568, 8.374, 13.086], [9.755, 9.489, 15.601], [6.098, 6.075, 16.679], [6.821, 7.676, 14.862], [9.088, 4.961, 17.927], [2.38, 9.106, 17.223], [8.079, 2.705, 19.884], [7.992, 9.854, 19.891], [10.474, 8.098, 21.937], [2.892, 2.97, 20.175], [9.371, 0.581, 17.938], [4.103, 4.366, 20.408], [2.145, 7.2, 17.436], [9.497, 6.396, 17.199], [9.464, 6.712, 15.434]]}, "structure_after_r2SCAN": {"cell_angstrom": [10.5, 10.5, 31.0], "elements": "Si Si Si O O Si O Si O O O O O Si O Si O Si O O O Si O O Si O O O O O Si Si Si O Si Si O Si O O O O Si O Si O O O O O Si Si O O O Si Si O O O Si O O Si O O O O O O O O Hf O O O Hf O O O O O O O O O O O Hf Hf O O O O Hf O Hf Hf Hf Hf Hf O O O O Hf O Hf O Hf Hf O O O O Hf O O Hf O Hf Hf Hf O O Hf Hf O Hf Hf O O O O Hf O O O O O O O O O O O O Tc O O O Tc V V V O O O O O O O O O O O O O O O V V V O", "tags": "100000100111101010100010000011111100110000011010001111111110111101101000122212212212222111111221112121211212122211211122211221112212212111221221111111111111111111111111111111", "positions_angstrom": [[4.288, 4.681, 11.397], [4.351, 6.326, 8.998], [2.448, 8.462, 8.15], [2.838, 4.144, 6.31], [7.627, 9.33, 5.452], [5.653, 1.527, 7.899], [5.172, 0.759, 9.179], [7.677, 0.293, 6.146], [6.146, 0.677, 6.58], [0.34, 4.092, 12.746], [6.458, 6.833, 12.649], [3.913, 6.019, 10.519], [4.905, 9.491, 10.901], [7.079, 5.138, 6.252], [9.849, 10.454, 11.974], [1.261, 4.443, 6.559], [1.729, 3.731, 10.6], [0.442, 7.311, 6.5], [7.186, 0.382, 11.577], [1.574, 8.473, 6.766], [0.241, 3.421, 5.758], [9.214, 2.897, 6.075], [8.394, 5.014, 12.34], [8.537, 1.519, 5.416], [8.112, 7.9, 6.082], [5.745, 7.101, 8.84], [7.882, 7.853, 7.703], [10.353, 6.924, 7.951], [9.701, 3.945, 10.298], [1.892, 7.587, 15.094], [0.226, 7.399, 9.503], [8.69, 0.973, 11.436], [7.134, 5.765, 11.646], [0.664, 6.044, 10.229], [7.291, 6.694, 8.692], [4.309, 4.074, 6.988], [5.942, 9.348, 13.317], [7.002, 8.123, 13.456], [3.362, 9.729, 8.498], [4.557, 2.524, 7.3], [8.149, 4.062, 5.69], [8.451, 0.153, 7.564], [8.473, 1.536, 8.432], [9.738, 8.211, 10.491], [4.039, 10.35, 9.814], [7.405, 5.312, 7.844], [1.466, 8.416, 9.414], [3.285, 7.091, 8.064], [7.002, 2.208, 8.502], [9.685, 7.836, 5.648], [5.734, 10.332, 12.06], [9.433, 3.854, 11.914], [7.725, 6.382, 10.228], [3.108, 4.781, 12.565], [8.826, 2.386, 12.22], [9.733, 8.836, 11.991], [3.581, 1.806, 11.72], [9.038, 1.193, 9.88], [2.367, 2.296, 12.682], [4.376, 4.826, 8.423], [1.851, 3.774, 12.236], [5.908, 4.728, 11.498], [4.183, 3.108, 10.951], [0.621, 4.503, 9.733], [0.984, 4.418, 8.179], [2.982, 0.757, 10.628], [4.789, 1.07, 12.509], [9.368, 2.627, 7.672], [7.874, 9.378, 17.276], [7.318, 6.586, 5.517], [1.026, 5.926, 5.922], [5.529, 4.662, 6.062], [9.979, 0.491, 20.392], [4.629, 5.798, 23.995], [7.116, 0.552, 25.754], [4.629, 9.297, 23.996], [10.053, 3.876, 20.24], [7.159, 5.798, 23.797], [1.912, 5.794, 23.818], [8.555, 4.184, 21.608], [7.116, 4.049, 25.751], [4.317, 0.544, 25.815], [8.562, 0.539, 21.917], [9.556, 7.546, 25.817], [1.871, 4.044, 25.774], [7.116, 7.554, 25.747], [9.886, 2.291, 24.003], [3.301, 7.495, 21.939], [4.697, 0.494, 20.542], [2.169, 9.247, 21.695], [6.002, 7.54, 22.067], [4.584, 3.822, 18.722], [6.008, 2.315, 20.286], [7.158, 9.305, 23.793], [3.168, 5.795, 25.398], [7.97, 6.563, 17.325], [2.048, 5.899, 21.601], [2.064, 2.25, 21.722], [11.004, 0.543, 24.297], [9.913, 7.63, 20.497], [8.409, 9.296, 25.382], [3.474, 4.375, 21.626], [1.913, 9.296, 23.817], [6.009, 9.377, 20.242], [5.609, 7.281, 18.486], [3.168, 2.293, 25.397], [11.239, 9.234, 20.291], [11.001, 4.043, 24.3], [0.841, 4.001, 22.068], [8.409, 5.796, 25.384], [3.168, 9.295, 25.398], [9.886, 9.294, 24.001], [8.153, 6.349, 19.88], [3.53, 9.311, 20.15], [7.161, 2.294, 23.795], [7.484, 2.29, 21.656], [4.409, 0.976, 18.44], [11.244, 0.605, 22.1], [8.409, 2.292, 25.384], [4.316, 7.545, 25.814], [5.747, 4.047, 24.278], [6.336, 8.047, 16.644], [4.747, 7.686, 20.36], [1.913, 2.289, 23.815], [4.632, 2.296, 23.999], [7.402, 9.314, 21.682], [7.3, 5.843, 21.715], [10.936, 5.799, 20.281], [5.746, 7.549, 24.276], [5.749, 0.547, 24.277], [6.032, 0.57, 22.154], [1.872, 7.546, 25.775], [9.555, 4.042, 25.815], [5.719, 5.576, 20.318], [11.002, 7.545, 24.3], [8.556, 7.519, 22.016], [3.251, 0.49, 21.993], [3.844, 5.679, 17.054], [1.873, 0.547, 25.774], [9.559, 0.542, 25.816], [6.026, 3.963, 22.137], [9.886, 5.795, 24.005], [4.315, 4.047, 25.812], [6.316, 2.341, 16.922], [3.122, -0.514, 14.703], [1.261, 5.929, 17.51], [7.192, 4.185, 18.707], [3.605, 8.797, 15.751], [3.078, 6.384, 19.71], [0.304, 8.135, 13.038], [4.771, 7.542, 15.268], [4.777, 2.443, 17.571], [6.874, 5.753, 18.704], [10.806, 7.744, 14.774], [9.527, 9.252, 17.429], [0.832, 2.285, 20.105], [9.953, 7.66, 18.22], [3.674, 2.65, 16.323], [5.032, 9.559, 16.655], [8.319, 8.508, 12.626], [10.223, 9.076, 15.773], [6.85, 5.852, 16.749], [7.422, 7.894, 14.984], [9.739, 4.578, 18.152], [2.834, 8.211, 17.397], [8.824, 2.21, 20.078], [8.742, 9.302, 20.13], [11.259, 7.528, 22.157], [3.652, 2.346, 20.502], [10.091, 0.096, 18.211], [4.843, 3.775, 20.636], [2.843, 6.525, 17.941], [10.047, 5.987, 17.303], [10.052, 6.306, 15.519]]}, "run_times": ["melt and quench of 2 cells with the learned potential PET-MAD, 64 runs (174 atoms): 2,580 to 5,944 s each on 4 vCPUs (AMD EPYC, Intel Xeon).", "r²SCAN relaxation, 127 runs (174 atoms): 127 to 1,290 s each on 16 vCPUs (AMD EPYC, Intel Xeon).", "HSE06 single point, 4 runs (174 atoms): 1,443 to 2,003 s each on 16 vCPUs (Intel Xeon)."]}